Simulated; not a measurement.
{"formula": "Y4Pt3Ag", "space_group": "R-3m", "property": "orbital make-up of the electronic states", "method": {"name": "r²SCAN, with Löwdin's projections of the states", "program": "our DFT code", "known_error": "In our tests on 61 crystals, our DFT code and VASP agreed within 0.05 eV on a centre and 1 point on a share nine times in ten, but another choice of orbitals often changes a share by 10 to 60% of itself, and typically moves a centre by 0.1 eV, or by 0.3 for an early metal's d and 0.7 for a metal's p."}, "notes": ["Our DFT code projects the states on free atoms' orbitals, made orthogonal by Löwdin's method, and our own script averages over energy, so counts and shares are approximate.", "A shell's centre is the mean energy of the middle 80% of its filled states, over all its element's atoms, and its marks are the means around their 10% and 90% points. Its count includes its share of the bonds, so a formally empty shell has one too.", "Energies are from the Fermi level, and states are counted down to −12 eV, or −17 for Y 4d. A shell may have gaps between its marks, so its centre is a mean and needn't be a level. Weight in a distant band can pull a mark far out, and the centre too.", "Densities of states are of both spins, and are converged to about 5%, except beside narrow peaks and in dips. Those at the Fermi level are averaged over about 0.1 eV, so beside a steep edge they take in its tail.", "The rest of the states lies in shells that aren't named, such as most elements' outer s, or in no orbital, as between the atoms. Most metals' empty p shells aren't projected on, so their neighbours' counts and shares take in part of that weight.", "The d shell of Y is wide enough to take in part of the neighbours' states, so its weight in the filled states and at the Fermi level can be too high.", "These states are calculated without spin–orbit coupling, which would split Pt 5d.", "The remaining notes are on the crystal's structure and ground state.", "The crystal lies 50 meV per atom above another structure of this formula, one built by analogy with a form of Gd₄Pt₃Ag, in space group Pm."], "values": {"filled_shells": {"Y 4d": {"electrons_per_atom": 2.1, "centre_eV": -2.78, "lower_mark_eV": -5.1, "upper_mark_eV": -0.4}, "Pt 5d": {"electrons_per_atom": 9.0, "centre_eV": -3.48, "lower_mark_eV": -4.4, "upper_mark_eV": -2.4}, "Ag 4d": {"electrons_per_atom": 9.7, "centre_eV": -5.51, "lower_mark_eV": -5.7, "upper_mark_eV": -4.6}}, "states_at_the_fermi_level_per_eV_per_atom": 0.58, "mean_states_per_eV_per_atom_in_ranges_from_the_fermi_level": {"−1.5 to 0 eV": 0.42, "−0.3 to 0 eV": 0.56, "0 to 0.3 eV": 0.64, "0 to 1.5 eV": 0.82}, "shares_at_the_fermi_level_percent": {"Y 4d": 54, "Pt 5d": 15, "Ag 4d": 1, "the rest": 30}, "states_at_the_fermi_level_per_eV_per_atom_of_its_element": {"Y 4d": 0.62, "Pt 5d": 0.23, "Ag 4d": 0.053}}, "structure": {"cell": {"a": 4.965, "c": 24.398}, "sites": [["Y", "6c", 0, 0, 0.1219], ["Y", "6c", 0, 0, 0.3719], ["Pt", "3a", 0, 0, 0], ["Pt", "6c", 0, 0, 0.2454], ["Ag", "3b", 0, 0, 0.5]], "relaxed_in": "r²SCAN", "starting_structure": "a calculated one from the Alexandria database"}, "ground_state": {"method": "r²SCAN", "program": "our DFT code", "energy_above_hull_meV_per_atom": 50, "magnetic_order": "none"}, "notes_on_the_results": {"notes": ["Within 1.5 eV of the Fermi level the density of states, per eV and atom and averaged over about 0.1 eV, is highest (1.38) at +1.40 eV. Within 1.5 eV of the Fermi level it is lowest (0.22) at the lower end of that range."]}, "run_times": {"this_property": ["Our DFT code, r²SCAN single point with density of states (8 atoms, 9×9×9 k-mesh, 16×16×16 k-mesh for the density of states): 37 s on 16 vCPUs (Intel Xeon)."]}}